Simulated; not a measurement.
{"material": "CrB₂ on InAlP₂(110)", "family": "semiconductors under one contact", "design": {"semiconductor": "InAlP2", "face": "(110)", "contact": "CrB2"}, "method": "Our DFT code. The contact is strained by up to 7% to fit the semiconductor's face, in up to eight orientations. For each, the learned potential PET-MAD searches where the two crystals end and how their outer atoms lie. Cells are ranked by its interface energy plus its energy for straining 1 nm of the contact. The lowest four, of those within 0.4 J/m² of the lowest, are relaxed in r²SCAN with PAW at 480 eV. Each alternates semiconductor and contact, with no vacuum and two interfaces, which are searched separately. Unless the face is polar, its barrier is the mean of the two. The electrostatic potential in the semiconductor's middle places the bulk's HSE06 band edges against r²SCAN's Fermi level, and the result is the mean over the cells. A cell's k-mesh is shifted to leave out the zone's centre and its other high-symmetry points, so that r²SCAN's narrow gap holds the Fermi level back less. VASP supplied the edges' small steps from the k-mesh to the true extrema, and the valence edge's rise by spin–orbit coupling.", "check_against_measurements": {"summary": "The calculated electron barriers were compared with 84 published values, for cleanly laid metals and a few silicides on 16 semiconductors, and their difference between two semiconductors under one contact was 0.42 eV off (root mean square), or 0.38 eV without two partly finished cases. Diamond, SiC, GaN and ZnO were then set aside, as their barriers had been 0.6 to 1.2 eV off in separate checks of changing the contact, and on the other eleven it was 0.30 eV off, against 0.58 eV for predicting none, with barriers that were 0.16 eV too low on average, and nearly 0.4 eV on ZnS, ZnTe and CdTe. The difference between two contacts on one III–V crystal was worse than predicting none, and so was that between two nitrides or other such compounds on Si or Ge. On Ge, counting a later comparison, six of the seven contacts that were calculated under 0.35 eV measure 0.49 to 0.60. The ordered alloys, InAs, GaSb, AlSb, AlP, BP, BAs, BeTe, CdSe, the polar faces of CdS, compound contacts on any of these but Si and Ge, hole barriers, interface energies and the effect of changing the face are unchecked.", "properties": {"electron barrier": {"bar": "missed, with an error in a change of 0.42 eV, against a bar of 0.40 and 1.50 for predicting no change, once two partly finished cases are counted", "least_change_taken_as_resolved": "0.45 eV"}}, "failed": {"a barrier's change between two contacts on one III–V crystal": "an error in a change of 0.22 eV, against a bar of 0.40 and 0.17 for predicting no change", "a barrier's change between two nitrides or other such compounds on Si or Ge": "an error in a change of 0.36 eV, against a bar of 0.40 and 0.26 for predicting no change"}}, "no_result": "4 of its 4 cells gave no result, as their electrons didn't reach self-consistency, their distances or energies were impossible, or their runs were lost.", "run_times": ["structure search with the learned potential PET-MAD, 8 runs (143 to 288 atoms): 638 to 1,637 s each on 16 vCPUs (AMD EPYC, Intel Xeon)."]}